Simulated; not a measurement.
{"formula": "Ba8RhPdAu2", "space_group": "P2/m", "property": "electric field gradients and quadrupole couplings", "method": {"name": "r²SCAN", "program": "our DFT code", "known_error": "These runs use's own PAW data, which differ from the ground state's."}, "notes": ["The gradients are for atoms at rest. Vzz is the tensor's principal value of largest size. A coupling is the size of eQVzz/h, for the isotope's tabulated quadrupole moment Q (Stone, IAEA, INDC(NDS)-0833, 2021). A site's number counts its element's sites in the structure's order.", "Spin–orbit coupling is left out, which can move the gradients at and beside Au. In our tests it moved some heavy elements' by next to nothing, and Bi's in Bi₂Se₃ by over half.", "At Ba1, Ba2, Ba3, Rh and Pd, a coarser mesh of k-points may change the gradient by up to a quarter, or by 0.04 × 10²¹ V/m² where it is small."], "caution": "Some of these results are doubtful; see the notes after them.", "structure": {"cell": {"a": 7.6, "b": 9.431, "c": 7.679, "beta": 90.44}, "sites": [["Ba", "2m", 0.2689, 0, 0.2995], ["Ba", "2n", 0.2786, 0.5, 0.3088], ["Ba", "4o", 0.2068, 0.2417, 0.8209], ["Rh", "1a", 0, 0, 0], ["Pd", "1b", 0, 0.5, 0], ["Au", "2l", 0.5, 0.2473, 0.5]], "relaxed_in": "r²SCAN", "starting_structure": "a calculated one from the Alexandria database"}, "values": {"sites": {"Ba1": {"Vzz_1e21_V_per_m2": -3.93, "asymmetry": 0.96, "isotope": "137Ba", "quadrupole_coupling_size_MHz": 22.4, "highest_NQR_line_MHz": 12.8}, "Ba2": {"Vzz_1e21_V_per_m2": 4.34, "asymmetry": 0.96, "isotope": "137Ba", "quadrupole_coupling_size_MHz": 24.8, "highest_NQR_line_MHz": 14.1}, "Ba3": {"Vzz_1e21_V_per_m2": 5.2, "asymmetry": 0.22, "isotope": "137Ba", "quadrupole_coupling_size_MHz": 29.7, "highest_NQR_line_MHz": 15.0}, "Rh": {"Vzz_1e21_V_per_m2": -2.28, "asymmetry": 0.03}, "Pd": {"Vzz_1e21_V_per_m2": -3.78, "asymmetry": 0.3, "isotope": "105Pd", "quadrupole_coupling_size_MHz": 60.2, "highest_NQR_line_MHz": 17.8}, "Au": {"Vzz_1e21_V_per_m2": 7.37, "asymmetry": 0.44, "Vzz_axis": "along b", "isotope": "197Au", "quadrupole_coupling_size_MHz": 97.4, "highest_NQR_line_MHz": 50.3}}}, "ground_state": {"method": "r²SCAN", "program": "our DFT code", "energy_above_hull_meV_per_atom": 0, "magnetic_order": "none"}, "notes_on_the_results": {"notes": ["By Löwdin's projections in our DFT code, Au's d orbitals hold 9.71 electrons, and dxy + dx²−y² − (dxz + dyz)/2 − dz² is 0.00, with z along the axis of Vzz. These counts move charge from anions to cations, so they compare only between sites with like neighbours, and to about 0.03 electron. A positive imbalance makes Vzz more positive, but uneven p orbitals, which aren't counted, often outweigh it.", "The gradient at Pd is what is left of large parts that cancel. In our repeats of gradients over 0.3 × 10²¹ V/m² that passed our other checks, our DFT code's and VASP's sizes differed by over a quarter at 3 of 36 sites of Pd.", "The gradient at Au is less sure than the known error says. Those of linear gold(I) were 11 to 38% too small, and those of square-planar gold(III) up to 1.9 mm/s off, most of all where the measured one is near zero.", "Where the asymmetry is near 1, Vzz's sign and axis say little."]}, "run_times": {"this_property": ["Our DFT code, r²SCAN single point with electric field gradients (12 atoms, 360 k-points): 2.5 min on 4 vCPUs (Intel Xeon).", "Our DFT code, r²SCAN single point with electric field gradients on a coarser k-mesh as a check (12 atoms, 160 k-points): 95 s on 4 vCPUs (Intel Xeon).", "Our DFT code, r²SCAN single point (12 atoms, 160 k-points): 27 s on 16 vCPUs (AMD EPYC).", "Together these used 23 vCPU-minutes."]}}